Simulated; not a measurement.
{"formula": "Ba2Ca3Mg2", "space_group": "Cmmm", "property": "magnetic moments under pressure", "method": {"name": "r²SCAN, from cells of slightly less and more volume with the shape and atoms relaxed, at 0 K", "program": "dft", "known_error": "In our tests of r²SCAN on three strongly magnetic metals, the net moment's fall with pressure was within 12% of the measured one in two of them, but three times too small in YFe₂, and in 29 crystals whose d ln m/d ln V was 1 or more, another meta-GGA found no magnetic order in half, and typically differed by a factor of two in the rest."}, "caution": "Some of these results are doubtful; see the notes after them.", "values": {"log_moment_slope_with_log_volume": null, "hydrostatic_bulk_modulus_GPa": 12.8}, "structure": {"cell": {"a": 4.237, "b": 34.342, "c": 4.126}, "sites": [["Ba", "4i", 0, 0.1913, 0], ["Ca", "2c", 0.5, 0, 0.5], ["Ca", "4i", 0, 0.0727, 0], ["Mg", "4j", 0, 0.3775, 0.5]], "relaxed_in": "r²SCAN", "starting_structure": "a calculated one from the Alexandria database"}, "ground_state": {"method": "r²SCAN", "program": "dft", "energy_above_hull_meV_per_atom": 43, "magnetic_order": "ferromagnetic", "kind_of_order_is_decided_in_this_method": false}, "notes_on_the_results": {"notes": ["With 2% less and more volume (steps of 0.02 in ln V), and the shape and atoms relaxed, in the same magnetic order, the pressure changes by +0.23 and −0.28 GPa, which is a bulk modulus of 12.8 GPa. Each 1% of volume changes a by 0.40%, b by 0.11% and c by 0.49%.", "The moments are lost when squeezed, so no slope is given. From the squeezed cell to the stretched one, the integral of the spin density's size is 0.000, 0.150 and 0.159 μB per atom.", "Its elastic constants didn't settle whether the structure is mechanically stable, and these results are for it with its symmetry kept.", "The remaining notes are on the crystal's structure and ground state.", "The magnetic order is undecided, since the lowest states are too close to rank with confidence. DFT often gives a metal weak moments that the real one lacks, so this one's may not be real."]}, "run_times": {"this_property": ["r²SCAN relaxation in a fixed cell, 8 runs (7 atoms, 288 k-points, spin-polarised): from 37 s (1 step) to 84 s (4 steps) on 16 vCPUs (AMD EPYC), summing to 8.1 min."]}}